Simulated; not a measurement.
{"formula": "CsSbClF3", "space_group": "I-42m", "property": "phonon spectrum", "method": {"name": "harmonic phonons by finite displacements in r²SCAN", "program": "Our DFT code for the forces and phonopy 4.13 for the interpolation, with our own scripts for the force constants and sums", "known_error": "In our tests of r²SCAN, 11 of 136 crystals with a measured structure had an imaginary mode, and in 7 crystals whose lowest mode was at 20i to 73i cm⁻¹, VASP's lay within 9 cm⁻¹ of it."}, "notes": ["The force constants are from frozen waves at 4 distinct wavevectors, on a superlattice that is at least 18 Å across.", "The LO–TO splitting is from Born charges and ε∞ found by perturbation theory in our DFT code with r²SCAN.", "The optical frequencies at Γ are without the shift of the longitudinal modes.", "The zone's boundary is listed only where a wave doubles the cell.", "The dispersion's lines are in the reciprocal axes of the conventional cell, and run from Γ up to the wave that doubles the primitive cell. A point with * is interpolated, which is least sure for the lowest branches, and can make a real mode imaginary. At ζ = 0 the longitudinal modes have their shift for that direction.", "A negative frequency is an imaginary one.", "Wavevectors q are in the reciprocal axes of the conventional cell.", "The values leave out spin–orbit coupling.", "The remaining notes are on the crystal's structure and ground state.", "The gap of a halide in r²SCAN is typically 25 to 35% too narrow, by our tests.", "With spin–orbit coupling a gap in r²SCAN is usually too narrow, so it needn't be nearer the real one than the gap without."], "caution": "Some of these results are doubtful; see the notes after them.", "values": {"has_imaginary_modes": true, "most_imaginary_frequency_cm-1": -19, "most_imaginary_at": "q = (0, 0, 1)", "highest_frequency_cm-1": 574, "optical_frequencies_at_gamma_cm-1": [22, 35, 35, 40, 40, 44, 44, 45, 48, 50, 54, 59, 60, 60, 67, 67, 71, 71, 73, 76, 78, 83, 83, 83, 84, 84, 87, 87, 87, 102, 102, 106, 114, 123, 127, 130, 130, 133, 152, 152, 162, 164, 164, 166, 174, 215, 215, 216, 232, 239, 239, 240, 248, 277, 283, 283, 289, 452, 459, 459, 473, 481, 482, 482, 491, 549, 552, 560, 560], "highest_longitudinal_frequency_at_gamma_cm-1": 573, "frequencies_at_zone_boundary_cm-1": {"q = (0, 0, 1)": [-19, 12, 12, 31, 34, 34, 34, 42, 42, 48, 48, 49, 57, 59, 59, 62, 62, 67, 67, 69, 70, 76, 76, 80, 80, 83, 83, 84, 87, 88, 88, 88, 102, 102, 107, 116, 123, 128, 130, 130, 130, 152, 152, 163, 163, 166, 175, 179, 215, 215, 220, 228, 232, 240, 240, 258, 281, 281, 281, 300, 448, 466, 466, 473, 482, 482, 484, 497, 548, 548, 565, 573], "q = (1/2, 0, 1/2)": [24, 25, 27, 28, 30, 31, 40, 41, 46, 49, 50, 50, 53, 57, 59, 60, 64, 69, 71, 71, 72, 73, 75, 79, 81, 82, 84, 86, 86, 90, 94, 95, 95, 98, 110, 111, 116, 128, 128, 130, 138, 152, 156, 162, 165, 168, 177, 191, 216, 216, 218, 230, 234, 242, 242, 252, 280, 282, 284, 291, 451, 463, 473, 474, 475, 484, 487, 499, 553, 559, 562, 566], "q = (1/2, 1/2, 0)": [28, 30, 31, 32, 32, 39, 42, 45, 46, 47, 51, 51, 54, 58, 60, 61, 65, 68, 70, 73, 73, 76, 77, 82, 82, 84, 85, 87, 89, 92, 93, 94, 94, 99, 109, 110, 118, 120, 120, 129, 142, 153, 154, 158, 169, 172, 184, 193, 216, 217, 219, 232, 236, 244, 245, 249, 278, 282, 283, 292, 453, 467, 468, 474, 478, 480, 495, 511, 549, 550, 565, 571]}, "dispersion_cm-1": {"(ζ, 0, 0)": {"ζ = 0": [0, 0, 0, 22, 35, 36, 40, 41, 44, 45, 48, 50, 51, 54, 59, 60, 62, 67, 71, 71, 73, 76, 76, 78, 83, 83, 83, 84, 84, 87, 87, 88, 102, 103, 106, 114, 123, 127, 130, 133, 144, 152, 162, 164, 164, 166, 174, 194, 215, 216, 224, 232, 239, 240, 243, 248, 277, 283, 283, 289, 452, 459, 473, 478, 481, 482, 491, 514, 549, 552, 560, 561], "ζ = 1/2*": [16, 20, 24, 32, 34, 37, 38, 40, 42, 48, 48, 49, 55, 57, 62, 63, 63, 70, 70, 71, 72, 73, 76, 78, 80, 82, 83, 86, 89, 89, 93, 95, 96, 98, 110, 111, 115, 128, 128, 131, 138, 154, 155, 163, 165, 169, 177, 193, 215, 218, 218, 231, 234, 241, 243, 252, 278, 282, 283, 293, 451, 463, 470, 474, 479, 483, 491, 510, 549, 549, 565, 569], "ζ = 1": [-19, 12, 12, 31, 34, 34, 34, 42, 42, 48, 48, 49, 57, 59, 59, 62, 62, 67, 67, 69, 70, 76, 76, 80, 80, 83, 83, 84, 87, 88, 88, 88, 102, 102, 107, 116, 123, 128, 130, 130, 130, 152, 152, 163, 163, 166, 175, 179, 215, 215, 220, 228, 232, 240, 240, 258, 281, 281, 281, 300, 448, 466, 466, 473, 482, 482, 484, 497, 548, 548, 565, 573]}, "(ζ, ζ, 0)": {"ζ = 0": [0, 0, 0, 22, 35, 36, 40, 41, 44, 45, 48, 50, 51, 54, 59, 60, 62, 67, 71, 71, 73, 76, 76, 78, 83, 83, 83, 84, 84, 87, 87, 88, 102, 103, 106, 114, 123, 127, 130, 133, 144, 152, 162, 164, 164, 166, 174, 194, 215, 216, 224, 232, 239, 240, 243, 248, 277, 283, 283, 289, 452, 459, 473, 478, 481, 482, 491, 514, 549, 552, 560, 561], "ζ = 1/24*": [-2, 3, 5, 22, 35, 36, 40, 41, 44, 46, 48, 50, 52, 54, 59, 60, 63, 67, 71, 71, 73, 75, 77, 78, 83, 83, 83, 84, 84, 87, 87, 88, 102, 102, 106, 114, 123, 127, 130, 133, 144, 152, 161, 165, 165, 166, 174, 194, 215, 216, 224, 232, 239, 240, 243, 248, 277, 283, 283, 289, 452, 459, 473, 477, 481, 482, 491, 514, 549, 552, 561, 562], "ζ = 1/4*": [17, 18, 26, 27, 32, 34, 41, 41, 45, 47, 48, 49, 53, 58, 61, 61, 63, 70, 70, 71, 73, 74, 77, 81, 82, 82, 85, 85, 86, 88, 90, 92, 99, 99, 108, 112, 122, 126, 127, 128, 144, 152, 157, 160, 168, 172, 175, 195, 216, 216, 222, 234, 235, 243, 243, 249, 278, 283, 283, 290, 452, 462, 471, 475, 480, 481, 494, 512, 549, 550, 563, 567], "ζ = 1/2": [28, 30, 31, 32, 32, 39, 42, 45, 46, 47, 51, 51, 54, 58, 60, 61, 65, 68, 70, 73, 73, 76, 77, 82, 82, 84, 85, 87, 89, 92, 93, 94, 94, 99, 109, 110, 118, 120, 120, 129, 142, 153, 154, 158, 169, 172, 184, 193, 216, 217, 219, 232, 236, 244, 245, 249, 278, 282, 283, 292, 453, 467, 468, 474, 478, 480, 495, 511, 549, 550, 565, 571]}, "(0, 0, ζ)": {"ζ = 0": [0, 0, 0, 22, 35, 35, 40, 40, 44, 44, 45, 49, 50, 54, 59, 60, 60, 67, 67, 71, 71, 76, 77, 78, 83, 83, 83, 84, 87, 87, 87, 93, 102, 102, 106, 114, 123, 127, 130, 130, 135, 152, 152, 164, 164, 166, 174, 179, 215, 215, 216, 232, 239, 239, 240, 248, 283, 283, 289, 292, 452, 459, 459, 473, 481, 482, 482, 492, 552, 560, 560, 573], "ζ = 1/2*": [-3, 16, 16, 26, 31, 31, 34, 40, 41, 41, 46, 46, 54, 58, 58, 59, 64, 69, 69, 72, 72, 72, 74, 81, 83, 83, 84, 85, 87, 87, 87, 90, 102, 102, 106, 114, 124, 126, 130, 130, 133, 152, 152, 164, 164, 164, 174, 179, 214, 214, 218, 230, 234, 240, 240, 254, 282, 282, 284, 297, 449, 462, 462, 477, 479, 482, 482, 494, 555, 555, 559, 574], "ζ = 1": [-19, 12, 12, 31, 34, 34, 34, 42, 42, 48, 48, 49, 57, 59, 59, 62, 62, 67, 67, 69, 70, 76, 76, 80, 80, 83, 83, 84, 87, 88, 88, 88, 102, 102, 107, 116, 123, 128, 130, 130, 130, 152, 152, 163, 163, 166, 175, 179, 215, 215, 220, 228, 232, 240, 240, 258, 281, 281, 281, 300, 448, 466, 466, 473, 482, 482, 484, 497, 548, 548, 565, 573]}}, "density_of_states": {"bin_width_cm-1": 40, "percent_of_modes": [9, 23, 18, 9, 7, 7, 5, 5, 0, 0, 0, 7, 4, 3, 3], "percent_imaginary": 0.1}, "mean_frequency_cm-1": null, "zero_point_energy_meV_per_atom": null, "vibrational_entropy_J_per_K_mol_atoms": null, "isochoric_heat_capacity_J_per_K_mol_atoms": null}, "structure": {"cell": {"a": 9.898, "c": 11.705}, "sites": [["Cs", "4d", 0, 0.5, 0.25], ["Cs", "4e", 0, 0, 0.1964], ["Sb", "8i", 0.2105, 0.2105, 0.459], ["Cl", "8f", 0.2912, 0, 0], ["F", "8i", 0.2209, 0.2209, 0.8148], ["F", "16j", 0.0316, 0.2243, 0.3829]], "relaxed_in": "r²SCAN", "starting_structure": "a measured one from the Crystallography Open Database"}, "ground_state": {"method": "r²SCAN", "program": "our DFT code", "energy_above_hull_meV_per_atom": 0, "magnetic_order": "none"}, "notes_on_the_results": {"notes": ["There are imaginary modes at 1 of the 4 wavevectors that were calculated. The lowest calculated mode is 19i cm⁻¹ at the zone-boundary point q = (0, 0, 1). It has 52% of its kinetic energy on F, 29% on Cl and 17% on Cs. F moves furthest. So the crystal would probably distort at 0 K, unless zero-point motion prevents it. Heat can make such a structure stable, which harmonic phonons can't show.", "The sums over the modes don't count as values, since they need every mode to be real. With every imaginary mode taken as a real one of the same size, the sums over the zone give a mean frequency of 183 cm⁻¹, a zero-point energy of 34.1 meV per atom, and at 298 K an entropy of 38.7 and a heat capacity of 22.6 J/(K·mol of atoms). The lowest gap in the spectrum runs from 144 to 152 cm⁻¹."]}, "run_times": {"this_property": ["Our DFT code, r²SCAN single point (24 atoms, 32 k-points): 26 s on 4 vCPUs (AMD EPYC).", "Our DFT code, r²SCAN single point, 90 runs: from 11 s (24 atoms, 32 k-points) to 35 s (48 atoms, 16 k-points) on 16 vCPUs (AMD EPYC), summing to 31 min.", "Our DFT code, r²SCAN DFPT permittivity and Born charges with their ground state (24 atoms, 16 k-points, further k-points of its own for the field's response): 15 s on 16 vCPUs (AMD EPYC).", "phonopy, phonon spectrum and thermal properties from given force constants (24 atoms): 5 s on 4 vCPUs (AMD EPYC).", "phonopy, phonon density of states from given force constants (24 atoms): 3 s on 4 vCPUs (AMD EPYC).", "phonopy, phonon dispersion from given force constants (24 atoms): 2 s on 4 vCPUs (AMD EPYC).", "Together these used 8.5 vCPU-hours."]}}